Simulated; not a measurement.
{"material": "amorphous Al₅₄Na₂₅P₁₁Si₁₀ oxide", "nominal_atomic_percent": {"Al": 22.41, "Na": 10.37, "O": 58.51, "P": 4.56, "Si": 4.15}, "how_its_cells_were_made": "The learned potential PET-MAD-S 1.6 cooled 6 melts of about 102 atoms (starting temperature 3300 to 3700 K) at 73 to 82 K/ps, with its pressure corrected to DFT's, to 45% of their starting temperature, and then to 300 K in a few ps. VASP, in r²SCAN+rVV10 without spin, then relaxed each glass's atoms and volume at 0 K. Springs kept the hot anions from pairing. So fast a quench leaves more disorder than a real glass has, and the composition may really crystallise or unmix.", "cell": "Number 2 of 6. One cell's values scatter about the glass's.", "atoms_in_the_cell": {"Al": 23, "Na": 11, "O": 60, "P": 4, "Si": 5}, "structure": {"method": "A learned potential's quench, last relaxed in r²SCAN+rVV10 by our DFT code.", "cubic_cell_side_angstrom": 10.882, "positions_angstrom": {"Al": [[4.81, 0.65, 9.75], [2.6, 3.42, 4.44], [10.34, 8.5, 1.63], [9.82, 5.95, 7.44], [2.07, 7.11, 2.89], [6.63, 5.9, 8.64], [2.03, 1.53, 9.9], [4.66, 3.97, 6.74], [1.14, 5.69, 5.61], [4.24, 3.72, 10.0], [2.13, 4.22, 8.39], [7.84, 0.44, 10.81], [4.54, 8.25, 9.33], [2.44, 6.26, 10.78], [9.41, 3.08, 1.32], [10.67, 0.74, 1.41], [6.36, 0.12, 6.8], [10.21, 3.13, 9.15], [8.09, 3.51, 3.99], [2.7, 0.73, 4.96], [10.88, 2.78, 4.07], [7.57, 8.71, 2.25], [5.62, 9.53, 0.96]], "Na": [[2.8, 1.31, 2.01], [4.19, 6.6, 5.03], [0.61, 8.75, 6.61], [6.59, 5.86, 1.67], [5.83, 2.2, 1.56], [9.75, 5.89, 0.47], [8.79, 0.11, 4.78], [2.17, 9.49, 10.85], [9.79, 6.22, 3.65], [8.38, 3.04, 6.87], [7.99, 8.51, 8.28]], "O": [[5.77, 5.38, 7.01], [10.04, 1.44, 8.41], [0.8, 6.55, 10.23], [10.0, 4.32, 7.9], [8.15, 2.99, 9.2], [3.21, 8.31, 2.43], [7.89, 5.44, 9.89], [4.66, 10.49, 2.09], [3.07, 3.55, 2.7], [10.45, 6.47, 5.91], [2.85, 0.16, 9.11], [5.85, 2.81, 6.23], [9.93, 7.26, 8.67], [10.19, 3.74, 10.81], [6.63, 9.3, 6.49], [3.85, 8.87, 7.84], [6.16, 0.54, 5.12], [8.96, 4.19, 2.65], [3.8, 3.52, 8.17], [2.65, 10.85, 6.48], [8.86, 7.62, 1.96], [1.5, 1.94, 4.63], [7.73, 4.79, 5.13], [2.69, 10.46, 3.72], [4.01, 1.9, 4.55], [6.04, 8.04, 1.73], [0.92, 4.29, 4.47], [4.92, 9.79, 10.26], [10.45, 8.62, 10.73], [7.52, 9.21, 3.94], [9.1, 1.35, 0.75], [2.82, 4.8, 9.95], [9.29, 2.47, 4.77], [4.85, 8.99, 4.43], [7.35, 10.08, 1.08], [6.3, 1.19, 10.45], [3.55, 4.37, 5.5], [1.65, 5.38, 7.25], [10.41, 10.13, 2.22], [1.22, 2.82, 9.02], [0.55, 7.29, 2.16], [5.95, 4.2, 9.51], [1.22, 0.79, 0.37], [7.97, 6.28, 7.31], [7.85, 0.88, 7.31], [7.45, 3.59, 0.68], [4.61, 4.26, 0.87], [6.53, 2.7, 3.65], [6.48, 7.11, 5.13], [1.15, 8.66, 8.8], [9.71, 10.12, 7.15], [8.52, 10.53, 9.35], [2.05, 6.78, 4.58], [2.69, 5.76, 1.66], [3.75, 2.03, 10.43], [4.75, 5.44, 3.06], [6.0, 7.39, 9.09], [4.97, 0.37, 7.9], [10.77, 2.24, 2.38], [3.42, 7.57, 10.43]], "P": [[9.11, 0.29, 8.05], [7.44, 3.95, 10.1], [0.19, 7.82, 9.56], [3.84, 4.75, 2.11]], "Si": [[6.38, 8.76, 4.98], [5.63, 2.02, 4.83], [3.9, 9.53, 3.18], [7.02, 5.89, 6.02], [3.48, 10.41, 7.74]]}}, "density": {"method": "The volume that VASP's r²SCAN+rVV10 gave after the learned potential's quench.", "known_error": "It was 4% from the measured density (root mean square) in 45 oxide glasses and dense films.", "g_per_cm3": 2.7}, "thermal_conductivity": {"method": "Calculated by the harmonic theory of Allen and Feldman, in r²SCAN+rVV10 without spin, by our plane-wave PAW DFT code. That relaxed the cell's atoms again at its volume, to 0.003 eV/Å, and found its force constants by perturbation theory, at 500 eV and Γ. They were interpolated to 4×4×4 wavevectors, with the long-ranged forces of the Born charges. A mode's diffusivity sums its couplings to the others by the heat flux, and we gave that sum's delta function a Gaussian's standard deviation of 1.3 meV, which is four spacings of the lower half of the modes. The modes have Bose–Einstein statistics, and the structure is frozen at every temperature. Anharmonicity, the long free paths of sound waves, any electrons' heat and a film's interfaces are left out.", "known_error": "It usually reads low, and it failed its check on films. For about 55 bulk oxide glasses at room temperature, it gave a median 0.8 of the measured value, and 0.65 to 1.1 for eight in ten. About a quarter of those were measured as diffusivities, which we multiplied by our own heat capacities. For 19 oxide and nitride films the median was 0.8 too, but that range was 0.5 to 1.6, and it predicted the changes between one laboratory's films no better than assuming none. In–Zn and In–Ga–Zn oxides read 0.45 to 0.75, and no oxide of Hf or Zr could be checked. Other temperatures are nearly unchecked, and the cold values can be much lower still, as Si₃N₄'s was at 100 K.", "at_300_k_w_per_m_k": 1.0, "along_x_y_and_z_at_300_k_w_per_m_k": [1.02, 0.95, 1.03], "by_temperature_w_per_m_k": {"100 K": 0.491, "150 K": 0.695, "200 K": 0.834, "250 K": 0.931, "300 K": 1.0, "400 K": 1.09, "500 K": 1.14, "600 K": 1.18}}, "dielectric_response": {"method": "Perturbation theory in r²SCAN+rVV10 by our DFT code, on a shifted 2×2×2 mesh, with the ions' part from the harmonic modes at Γ. One soft mode can dominate that part in a cell.", "known_error": "These weren't themselves checked against measurements. In 356 oxide cells both constants were a median 2% above those of a method in VASP, whose static constant erred by about 25% against measured oxides. That one was 1.6 to 1.8 times too high for five of nine films with much La or Zr, and only 0.4 to 0.6 of the four highest measured constants, those of Nb₂O₅, SrTa₂O₆, LaLuO₃ and a bismuth borate.", "electronic_dielectric_constant": 2.45, "static_dielectric_constant": 7.24, "mean_born_charges_e": {"Al": 2.6, "Na": 1.1, "O": -1.67, "P": 3.27, "Si": 3.09}}, "run_times": ["r²SCAN+rVV10 relaxation, perturbation theory with a field and Allen–Feldman sums in our DFT code (103 atoms): 414 s on 16 vCPUs (AMD EPYC)."]}